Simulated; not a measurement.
{"formula": "La2Pd3As", "space_group": "Fmmm", "property": "optical response and colour of a metal", "method": {"name": "r²SCAN", "program": "dft", "known_error": "In our tests on 21 metals, its reflectance near 633 nm missed the measured one by 4 percentage points in the median, but by 19 to 28 in copper, TiN and AuAl₂, and in an earlier test by 38 in VN."}, "notes": ["The spectrum is that of independent particles, without local fields or spin–orbit coupling. The free electrons' damping isn't calculated, but taken as 0.1 eV. The transitions between bands are smeared by 0.1 eV, and their lifetimes, which would smooth peaks and dips, are left out.", "A reflectance is a flat surface's at normal incidence, and the colour is that of its mirror reflection in daylight. They and ε are means over polarisations. The film is free-standing and has that mean ε, and the sunlight is AM1.5G. The sphere is far smaller than the wavelength, and a value for a range is a mean over photon energy.", "r²SCAN misplaces the f levels of La, so the transitions from or to them are unreliable.", "The lowest plasmon is taken as the first energy at which ε₁ rises through zero with an ε₂ under 2, or under 5 if that zero is sharp. The strongest peak of energy loss can lie far higher. Over 8 eV ε₁ often grazes zero, so the plasmon can be many eV wide, and another zero could have counted. Its energy hasn't been tested against measurement."], "values": {"unscreened_plasma_energy_of_free_electrons_eV": 2.14, "least_unscreened_plasma_energy_over_polarisations_eV": 1.22, "polarisation_of_plasmon_and_onset": "along c", "lowest_plasmon_eV": 10.56, "interband_onset_eV": null, "reflectance_percent": {"450 nm": 44, "550 nm": 45, "633 nm": 48, "650 nm": 49}, "permittivity_at_633_nm": {"ε1": 2.6, "ε2": 16}, "interband_ε2": {"0.5 eV": 41, "0.75 eV": 29, "1 eV": 25, "1.25 eV": 27, "1.5 eV": 21, "2 eV": 16, "3 eV": 13, "5 eV": 7.8}, "colour_CIELAB": {"L*": 74, "a*": 0, "b*": 1, "C*": 1}, "sunlight_absorbed_by_an_opaque_piece_percent": 48, "daylight_through_a_10_nm_film_percent": 29, "width_of_hyperbolic_range_eV": 0.0, "absorption_of_a_small_sphere_in_water_um2_per_um3": {"400 to 700 nm": 16, "700 to 1350 nm": 5.7}, "mean_interband_ε2_from_800_to_2500_nm": 27}, "structure": {"cell": {"a": 7.868, "b": 8.828, "c": 15.636}, "sites": [["La", "8f", 0.25, 0.25, 0.25], ["La", "8g", 0.2477, 0, 0], ["Pd", "8i", 0, 0, 0.1746], ["Pd", "16m", 0, 0.2435, 0.4149], ["As", "8i", 0, 0, 0.3343]], "relaxed_in": "r²SCAN", "starting_structure": "a calculated one from the Alexandria database"}, "ground_state": {"method": "r²SCAN", "program": "dft", "energy_above_hull_meV_per_atom": 126, "magnetic_order": "none"}, "notes_on_the_results": {"notes": ["The free electrons' plasma energy is 2.14 eV (1.2 along a, 2.2 along b and 2.7 along c). The plasmon is given for light polarised along c, where the crystal conducts best. That polarisation's ε₁ first rises through zero at 1.07 eV, but with an ε₂ of 27 that is too damped to count as a plasmon. The lowest zero that is sharp, or has little loss, is the plasmon at 10.56 eV.", "For light polarised along c, the ε₂ of the transitions between bands is already over 1 at 0.3 eV, the lowest energy that is looked at, so no onset is given. A clear window, in which it stays under 1 just above the plasmon, is looked for only where the plasmon lies under 5 eV.", "At 633 nm, by axis, ε is 7.2 + 19i along a, −0.95 + 14i along b and 1.6 + 15i along c.", "The absorption of a small sphere of it in water has no strong, clear peak between 0.5 and 5 eV, but rises to 69 μm² per μm³ by 5 eV. The sphere's plasmon needs ε₁ near −3.5 and a small ε₂.", "From 1.09 eV to 2.06 eV, ε₁ is negative for one polarisation and positive for another, and that is the widest of several such stretches. But to count as hyperbolic it has to be larger in size than ε₂ in both, and no such range is 0.05 eV wide. Within that stretch it comes nearest at 1.64 eV, where ε is 11 + 21i along a, −5.5 + 19i along b and 0.31 + 14i along c."]}, "run_times": {"this_property": ["r²SCAN single point with independent-particle optics (12 atoms, 243 k-points, 247 bands, k·p interpolation between the k-points): 8.2 min on 4 vCPUs (Intel Xeon)."]}}